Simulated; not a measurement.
{"formula": "ScZr3Ni2", "space_group": "Pmc2_1", "property": "optical response and colour of a metal", "method": {"name": "r²SCAN", "program": "dft", "known_error": "In our tests on 21 metals, its reflectance near 633 nm missed the measured one by 4 percentage points in the median, but by 19 to 28 in copper, TiN and AuAl₂, and in an earlier test by 38 in VN."}, "notes": ["The spectrum is that of independent particles, without local fields or spin–orbit coupling. The free electrons' damping isn't calculated, but taken as 0.1 eV. The transitions between bands are smeared by 0.1 eV, and their lifetimes, which would smooth peaks and dips, are left out.", "A reflectance is a flat surface's at normal incidence, and the colour is that of its mirror reflection in daylight. They and ε are means over polarisations. The film is free-standing and has that mean ε, and the sunlight is AM1.5G. The sphere is far smaller than the wavelength, and a value for a range is a mean over photon energy.", "The lowest plasmon is taken as the first energy at which ε₁ rises through zero with an ε₂ under 2, or under 5 if that zero is sharp. The strongest peak of energy loss can lie far higher. Over 8 eV ε₁ often grazes zero, so the plasmon can be many eV wide, and another zero could have counted. Its energy hasn't been tested against measurement."], "structure": {"cell": {"a": 3.313, "b": 8.763, "c": 7.918}, "sites": [["Sc", "2a", 0, 0.0764, 0], ["Zr", "2a", 0, 0.2805, 0.3501], ["Zr", "2b", 0.5, 0.2086, 0.664], ["Zr", "2b", 0.5, 0.4385, 0.023], ["Ni", "2a", 0, 0.4178, 0.7472], ["Ni", "2b", 0.5, 0.0687, 0.284]], "relaxed_in": "r²SCAN", "starting_structure": "a calculated one from the Alexandria database"}, "values": {"unscreened_plasma_energy_of_free_electrons_eV": 2.4, "least_unscreened_plasma_energy_over_polarisations_eV": 1.92, "polarisation_of_plasmon_and_onset": "along a", "lowest_plasmon_eV": 15.02, "interband_onset_eV": null, "reflectance_percent": {"450 nm": 49, "550 nm": 52, "633 nm": 56, "650 nm": 56}, "permittivity_at_633_nm": {"ε1": -1.1, "ε2": 22}, "interband_ε2": {"0.5 eV": 82, "0.75 eV": 56, "1 eV": 38, "1.25 eV": 33, "1.5 eV": 26, "2 eV": 21, "3 eV": 17, "5 eV": 7.8}, "plasmonic_quality_−ε1/ε2_at_633_nm": 0.05, "colour_CIELAB": {"L*": 77, "a*": 3, "b*": 3, "C*": 4}, "sunlight_absorbed_by_an_opaque_piece_percent": 42, "daylight_through_a_10_nm_film_percent": 24, "width_of_hyperbolic_range_eV": 0.0, "absorption_of_a_small_sphere_in_water_um2_per_um3": {"400 to 700 nm": 14, "700 to 1350 nm": 4.9}, "mean_interband_ε2_from_800_to_2500_nm": 44}, "ground_state": {"method": "r²SCAN", "program": "dft", "energy_above_hull_meV_per_atom": 72, "magnetic_order": "none"}, "notes_on_the_results": {"notes": ["The free electrons' plasma energy is 2.40 eV (3.1 along a, 1.9 along b and 2.1 along c). The plasmon is given for light polarised along a, where the crystal conducts best. That polarisation's ε₁ first rises through zero at 2.69 eV, but with an ε₂ of 15 that is too damped to count as a plasmon. The lowest zero that is sharp, or has little loss, is the plasmon at 15.02 eV.", "For light polarised along a, the ε₂ of the transitions between bands is already over 1 at 0.3 eV, the lowest energy that is looked at, so no onset is given. A clear window, in which it stays under 1 just above the plasmon, is looked for only where the plasmon lies under 5 eV.", "At 633 nm, by axis, ε is −4.5 + 22i along a, 2.0 + 24i along b and −0.86 + 19i along c. Depending on the polarisation, it reflects 59% along a, 55% along b and 53% along c, a contrast of 6 points.", "The absorption of a small sphere of it in water has no strong, clear peak between 0.5 and 5 eV, but rises to 68 μm² per μm³ by 5 eV. The sphere's plasmon needs ε₁ near −3.5 and a small ε₂.", "From 0.97 eV to 2.10 eV, ε₁ is negative for one polarisation and positive for another, and that is the widest of several such stretches. But to count as hyperbolic it has to be larger in size than ε₂ in both, and no such range is 0.05 eV wide. Within that stretch it comes nearest at 1.81 eV, where ε is −3.8 + 25i along a, 3.6 + 24i along b and −0.57 + 20i along c."]}, "run_times": {"this_property": ["r²SCAN single point with independent-particle optics (12 atoms, 264 k-points, 132-point k-mesh for the optics, 213 bands, k·p interpolation between the k-points): 3.4 min on 4 vCPUs (AMD EPYC)."]}}